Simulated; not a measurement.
{"formula": "TiF4", "space_group": "C2/c", "property": "lattice thermal conductivity", "of": {"temperature_K": 600}, "method": {"name": "the phonons' Boltzmann equation with three-phonon, four-phonon and isotope scattering, and wave-like tunnelling between branches, on forces from r²SCAN+rVV10", "program": "The DFT code, phono3py 4.13 and FourPhonon 1.3, with our own scripts for the force constants", "known_error": "In our tests near 300 K, some in PBEsol, crystals that were too anharmonic for this method or had imaginary modes came out at 0.3 to 4 times the measured value."}, "notes": ["An element's sites are numbered in the order in which the structure lists them.", "Wavevectors q are in the reciprocal axes of the conventional cell. After ≡ comes the shortest equivalent one.", "The remaining notes are on the crystal's structure and ground state.", "The gap of a halide in r²SCAN+rVV10 is typically 25 to 35% too narrow, by our tests."], "caution": "Some of these results are doubtful; see the notes after them.", "structure": {"cell": {"a": 5.564, "b": 11.514, "c": 4.853, "beta": 124.2}, "sites": [["Ti", "4e", 0, 0.0907, 0.25], ["F", "8f", 0.2163, 0.0499, 0.7059], ["F", "8f", 0.252, 0.1843, 0.265]], "relaxed_in": "r²SCAN+rVV10", "starting_structure": "a calculated one from the Alexandria database"}, "values": {"conductivity_W_per_m_K": null}, "ground_state": {"method": "r²SCAN+rVV10", "program": "dft", "energy_above_hull_meV_per_atom": 30, "magnetic_order": "none"}, "notes_on_the_results": {"notes": ["The conductivity isn't settled, since at 600 K the calculated widths of its phonons are on average 13.8% of their frequencies, and we trust this perturbation theory only up to 8%. Without four-phonon scattering, whose calculated rates are unsure once they are so high, the mean width would be 6.4%. The fitted force constants give no imaginary phonon.", "Much of the heat would pass by tunnelling between modes, which this method overestimates in a crystal of weakly bound layers, chains or molecules. The solution itself came to 1.02 W/(m K), as a mean over directions. That and the figures below may be far off, and count as no values. In our tests, crystals that were too anharmonic mostly came out at 0.4 to 0.9 times their measured conductivities, but CuI at 4 times. The force constants were fitted to the forces in 142 randomly displaced supercells, with Born charges found by perturbation theory with r²SCAN.", "By direction, the solution came to 0.95 W/(m K) along a, 0.85 along b and 1.48 along c, and its principal values are 0.72, 0.85 and 1.48. The lowest lies 1° from the normal to b and c. The lowest isn't settled, since much of it is tunnelling between modes, which this method overestimates across weakly bound layers or chains. The middle principal value, 0.85, may be too high, since 62% of it is tunnelling between modes, which this method overestimates across weakly bound chains or molecules.", "The heat capacity is 3.00 MJ/(m³ K). In displacements as large as classical thermal motion's, the cubic forces are 25% of the harmonic ones. The strongest bonds set that figure, which says little of a loosely held atom. Over all the modes, most of which carry little heat, the phonons' widths are on average 13.8% of their frequencies, and would be 6.4% without four-phonon scattering. Four-phonon collisions make 40% of the scattering of those that carry the heat.", "Half of the heat is carried by phonons below 57 cm⁻¹, and nine tenths below 572, in a spectrum that reaches 844 and whose widest gap runs from 391 to 519. Half is carried by free paths of over 1.5 nm, in modes that hold 3.1% of the heat capacity. Half is carried by phonons that are faster than 2.0 km/s, and half by those that live longer than 0.79 ps. These medians follow whichever modes still carry the heat, so more scattering can raise them.", "By frequency, in steps of 100 cm⁻¹ from zero, the shares of the heat are 66, 6, 10, 5, 0, 7 and 3%, with 4% above 700. By branch, counted from the lowest at each wavevector, the first 6 carry 20, 20, 22, 4, 1 and 1%, and the other 24 together 33%.", "These are the 8 modes with the largest shares of the heat on this mesh of 990 wavevectors, each with its number of equivalent wavevectors, its frequency, speed and lifetime, and their joint share: branch 3 at q = (1/9, 0, −1/11), ×2, 31 cm⁻¹, 4.2 km/s, 6.1 ps, 2.6%; branch 3 at q = (0, 0, 1/11), ×2, 28 cm⁻¹, 4.1 km/s, 6.1 ps, 2.5%; branch 3 at q = (1/9, 1/5, −1/11), ×4, 35 cm⁻¹, 4.0 km/s, 3.8 ps, 2.4%; branch 3 at q = (0, 1/5, 1/11), ×4, 36 cm⁻¹, 3.8 km/s, 2.1 ps, 1.2%; branch 3 at q = (0, 1/5, 0), ×2, 19 cm⁻¹, 3.1 km/s, 5.2 ps, 0.9%; branch 2 at q = (0, 1/5, 1/11), ×4, 22 cm⁻¹, 2.2 km/s, 4.5 ps, 0.9%; branch 2 at q = (0, 1/5, 0), ×2, 15 cm⁻¹, 2.5 km/s, 7.0 ps, 0.8%; branch 1 at q = (1/9, 1/5, 0), ×4, 16 cm⁻¹, 2.0 km/s, 4.9 ps, 0.8%. The modes nearest Γ also stand for the longer waves that the mesh misses, so their shares, and those of the lowest frequencies, depend on the mesh. The four-phonon rates are sampled at random, so the lifetime and share of a mode that is scattered mostly that way can be far off.", "It would be 54% higher without four-phonon scattering, the same with one isotope of each element, and the same by relaxation times, which treat every collision as resisting the flow. Tunnelling between modes gives 49% of it, or 0.50 W/(m K), which is left out of the shares of the heat above. Our own correction for the longest sound waves, which phono3py's mesh samples poorly, gives 4% of the conductivity. In grains of 100 nm, whose walls scatter every phonon, it is 0.99 W/(m K), or 97% as much. That includes 0.50 W/(m K) of tunnelling, which was calculated again with the walls' scattering added to the modes' widths. Of the heat in those grains, tunnelling aside, half is carried below 59 cm⁻¹ and nine tenths below 573, and the lowest three branches carry 61%. Tunnelling isn't calculated again for the mean values without four-phonon scattering and with one isotope of each element, but is held at 0.50 W/(m K).", "By the fitted force constants, the lowest optical mode at Γ is 88 cm⁻¹, with 66% of its kinetic energy on F (50% on F2 and 16% on F1) and 34% on Ti; and the lowest mode of the waves that double the cell, at the zone-boundary point q = (1, 0, 0) ≡ (0, 1, 0), is 35 cm⁻¹, with 79% of its kinetic energy on F (64% on F2 and 15% on F1) and 21% on Ti. Under 40 cm⁻¹ the fit can be off by tens of cm⁻¹, and can hide a weak instability. A mode can be low because its atoms are heavy, so these shares needn't show which atom is held most loosely.", "At 600 K its phonons are strongly damped. Heat then also shifts their frequencies, which is left out, and can change the value by a third or more.", "A separate calculation of its harmonic spectrum, by frozen waves, found no imaginary mode at its own wavevectors.", "The remaining notes are on the crystal's structure and ground state.", "The crystal lies 30 meV per atom above another structure of this formula, one from our own calculations in space group P-42_1m.", "Another structure of this formula, one from the Materials Project in space group Pnma, lies 21 meV per atom below the crystal."]}, "run_times": {"this_property": ["Drawing of randomly displaced supercells: 1 s on 4 vCPUs (AMD EPYC).", "r²SCAN+rVV10 single point, 86 runs: from 10 s (30 atoms, 6 k-points) to 29 s (40 atoms, 2×2×2 k-mesh) on 4 vCPUs (Intel Xeon), summing to 26 min.", "r²SCAN+rVV10 single point, 60 runs: from 3 s (50 atoms, 6 k-points) to 11 s (50 atoms, 12 k-points) on 16 vCPUs, summing to 6.1 min.", "r²SCAN DFPT permittivity and Born charges with their ground state (10 atoms, 75 k-points, further k-points of its own for the field's response): 5 s on 16 vCPUs (Intel Xeon).", "phono3py and FourPhonon, phonon Boltzmann transport with three-phonon scattering and randomly sampled four-phonon processes, after a fit of force constants to given forces (10 atoms, 990 three-phonon q-points): 5.9 min on 16 vCPUs (AMD EPYC).", "Together these used 5.0 vCPU-hours."]}}